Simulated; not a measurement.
{"material": "amorphous SiO₂/largely crystalline HfO₂ with an oxide layer of 50% Nb and 50% Tl", "family": "dipole layers between amorphous silica and largely crystalline hafnia", "design": {"dopant": "Nb", "codopant": "Tl", "share": 50}, "added_cations_1e14_per_cm2": {"Nb": 3.63, "Tl": 3.63}, "method": "Learned potentials made this structure. NEP89 quenched the two films, and PET-MAD relaxed them, and then, with every mass set to 25 u, melted the middle of the stack at 5000 K, held it at 3200 K for 4.5 ps, cooled it to 1400 K in 9 ps and then to 100 K, and relaxed it. r²SCAN at 500 eV (PAW, Γ point, dipole correction) then relaxed it for up to 12 steps, towards 0.12 eV/Å. Atoms tagged 0 stayed where the potentials put them, and those tagged 2 moved as one body. The undoped stacks' and crystalline oxides' values were calculated beforehand in the DFT code, with the same PAW files. A threshold shift is the vacuum step of a blank, which is the same stack with a layer of HfO₂, less this stack's.", "check_against_measurements": "This method missed its check: for six elements, differences between mean shifts were 0.32 V off, where 0.25 was allowed and predicting no change gives 0.44. That supports a large change's direction, and not its size. The other quantities are unchecked. No measured shift was compared for Nb. No measured shift was compared for Tl.", "limits": "There is no silicon channel, gate metal or fixed charge, and the layer was put at the interface by hand. The potentials have no explicit long-range electrostatics. PET-MAD's energies favour large dipoles more than r²SCAN's do, so it probably exaggerates differences between layers. The slab's free faces can set its gap. The melt's height is fixed by an assumed volume for each oxide, which the added thickness mostly repeats.", "note": "This is one small glass. Its step scatters from glass to glass by 0.6 to 1.2 V, depending on the layer, so only the mean of many is a prediction. A state's shares are as the DFT code divides it among the atoms, and another division would give other shares.", "zero_of_the_shifts": "The blank only adds HfO₂ to HfO₂, which should shift nothing, yet its vacuum step lies 0.26 ± 0.05 V from that of the stack with no layer, for an unknown cause. So the zero of these shifts is unsure by about that much, and those from the blank were mostly more negative than the measured ones.", "threshold_shift_of_all_cells_V": {"mean": -0.577, "standard_error": 0.077, "cells": 125, "mean_from_the_stack_with_no_layer": -0.313}, "r2SCAN": {"vacuum_step_hafnia_less_silica_eV": 0.01, "slab_gap_eV": 2.384, "highest_filled_state_shares": {"Si": 0.02, "O": 0.65, "Hf": 0.03, "Tl": 0.29, "Nb": 0.01}, "lowest_empty_state_shares": {"Si": 0.02, "O": 0.32, "Hf": 0.0, "Tl": 0.03, "Nb": 0.62}, "threshold_shift_V": -1.842, "largest_force_left_eV_per_angstrom": 0.08, "dopants": {"Nb": {"effective_coordination_number": 4.75, "oxygen_bond_angstrom": 1.913, "share_of_its_oxygens_on_Si": 0.42, "share_of_its_oxygens_on_Hf": 0.47}, "Tl": {"effective_coordination_number": 4.03, "oxygen_bond_angstrom": 2.749, "share_of_its_oxygens_on_Si": 0.61, "share_of_its_oxygens_on_Hf": 0.33}}, "Si_O_Si_bridges": 42, "oxygens_on_one_Si": 12, "O_O_bonds": 0}, "structure_from_the_learned_potentials": {"cell_angstrom": [10.5, 10.5, 30.0], "elements": "Si O O O O Si O Si O O O O O O O O Si O O O O Si Si O Si Si Si Si O O O O O O O O O Si O O O Si Si O O O Si O Si Si Si Si O O Si O O O O O O O Si Si O O Si Si O Si O O Hf O O O Hf O O Hf O Hf Hf Hf O O O Hf Hf Hf O O O O O O O O O O O Hf O Hf Hf O O O Hf Hf O Hf O Hf O O O O O Hf Hf O O O O O Hf O O O O Hf Hf O Hf O O O O O O O Hf Hf O Tl O O O O Tl O O O Tl Nb O O Tl O Nb Nb O Nb", "tags": "11111001100110100000000001110111011111111100100110011011011010110000000121211111112121121212121212212222112111111121222221222111221221112222122211111111111111111111", "positions_angstrom": [[1.286, 9.468, 11.654], [6.082, 6.37, 14.249], [7.694, 10.308, 13.036], [1.37, 7.872, 11.439], [4.056, 0.24, 10.508], [8.188, 0.898, 7.053], [1.486, 5.811, 5.404], [3.722, 0.495, 12.077], [0.278, 5.632, 12.368], [5.612, 6.841, 7.4], [10.018, 4.666, 8.663], [8.688, 3.672, 10.629], [5.115, 0.51, 12.868], [2.063, 1.444, 8.024], [8.669, 9.187, 10.684], [3.98, 1.221, 6.075], [5.26, 0.381, 6.646], [0.76, 6.857, 7.719], [5.217, 0.581, 8.246], [10.128, 4.132, 6.157], [8.543, 2.496, 7.379], [6.962, 6.324, 8.199], [1.515, 7.2, 6.313], [6.756, 0.891, 6.241], [4.861, 9.972, 9.354], [1.47, 6.263, 11.5], [9.723, 2.421, 10.841], [6.526, 0.851, 13.64], [9.312, 0.175, 6.078], [4.554, 4.284, 13.695], [8.454, 6.205, 11.438], [2.89, 5.661, 12.065], [3.102, 7.544, 6.527], [10.41, 9.931, 12.406], [6.466, 0.57, 15.189], [2.622, 9.869, 12.518], [6.229, 9.391, 9.976], [1.587, 2.418, 13.052], [1.394, 10.289, 10.25], [10.48, 1.848, 9.492], [6.747, 5.432, 9.548], [5.56, 4.178, 17.112], [1.259, 4.335, 6.117], [4.125, 8.691, 8.661], [1.548, 5.692, 9.987], [7.865, 5.227, 7.333], [2.407, 1.551, 6.393], [9.435, 7.398, 13.772], [9.273, 6.122, 12.875], [0.943, 5.465, 8.54], [9.067, 4.085, 7.412], [7.717, 9.162, 9.377], [4.646, 5.513, 16.79], [0.387, 9.993, 7.943], [8.875, 10.239, 11.911], [1.298, 1.402, 14.285], [1.448, 0.438, 5.697], [8.765, 1.233, 11.32], [6.439, 4.52, 11.84], [7.754, 7.709, 8.632], [0.369, 2.649, 11.991], [8.077, 10.421, 8.398], [7.644, 4.934, 10.85], [3.102, 4.96, 13.538], [0.643, 8.482, 5.76], [5.111, 9.277, 6.321], [0.287, 9.986, 6.32], [4.492, 8.036, 7.205], [2.027, 2.975, 5.66], [0.948, 0.635, 8.944], [1.867, 4.512, 7.62], [2.93, 6.231, 14.552], [8.465, 9.671, 23.058], [0.758, 6.19, 20.789], [4.584, 9.664, 24.544], [6.136, 2.821, 20.528], [10.335, 0.915, 20.504], [6.282, 7.78, 18.967], [7.422, 2.359, 17.403], [2.194, 6.214, 19.367], [6.209, 4.636, 18.567], [4.86, 7.884, 20.456], [0.63, 0.91, 24.155], [2.268, 9.571, 19.02], [7.35, 0.922, 22.775], [8.723, 6.148, 20.935], [8.76, 7.808, 18.931], [5.881, 0.917, 24.168], [7.47, 6.176, 19.35], [3.222, 6.155, 23.064], [3.469, 9.678, 20.873], [1.775, 9.657, 24.582], [6.015, 6.062, 20.75], [4.584, 6.159, 24.546], [3.458, 4.543, 19.031], [1.776, 6.154, 24.582], [6.401, 0.931, 19.146], [7.029, 6.171, 24.596], [1.779, 2.656, 24.582], [0.95, 4.576, 18.814], [4.634, 4.415, 22.58], [0.632, 7.908, 24.159], [4.63, 0.912, 22.583], [0.631, 4.407, 24.158], [2.151, 2.902, 19.08], [3.543, 2.566, 20.742], [4.587, 2.667, 24.537], [6.85, 2.448, 13.482], [5.682, 0.877, 17.054], [10.144, 7.941, 20.425], [0.793, 2.811, 20.64], [4.815, 0.805, 20.416], [4.828, 2.784, 17.321], [10.106, 4.452, 20.458], [9.877, 0.922, 22.571], [4.022, 0.324, 18.575], [9.881, 7.916, 22.575], [4.634, 7.907, 22.586], [9.834, 9.671, 24.529], [5.881, 4.417, 24.17], [8.467, 6.171, 23.064], [1.021, 7.823, 18.804], [7.352, 7.919, 22.778], [7.03, 2.668, 24.59], [7.027, 9.668, 24.587], [0.813, 9.588, 20.575], [4.862, 4.389, 20.454], [6.002, 9.587, 20.713], [2.103, 0.907, 22.767], [9.836, 6.165, 24.537], [8.807, 2.707, 20.94], [8.465, 2.672, 23.059], [3.22, 9.658, 23.065], [3.508, 7.819, 18.961], [7.45, 9.51, 19.232], [8.934, 0.995, 19.075], [9.879, 4.419, 22.574], [2.108, 7.906, 22.774], [7.352, 4.424, 22.78], [2.104, 4.407, 22.769], [1.447, 0.97, 19.196], [9.838, 2.667, 24.531], [5.883, 7.914, 24.173], [3.22, 2.659, 23.06], [6.993, 9.873, 17.37], [0.51, 7.564, 15.7], [6.556, 4.178, 15.776], [3.479, 6.182, 20.972], [2.922, 1.923, 12.209], [8.429, 4.895, 13.659], [4.329, 3.913, 10.384], [1.888, 2.467, 17.065], [1.697, 9.968, 16.95], [8.801, 9.622, 20.908], [7.604, 8.566, 15.366], [6.577, 4.325, 13.836], [4.703, 8.392, 15.876], [1.962, 3.836, 13.744], [9.387, 3.499, 16.313], [3.94, 0.796, 15.776], [7.648, 2.513, 19.248], [4.638, 6.734, 15.356], [8.669, 4.367, 18.974], [2.187, 0.985, 16.011]]}, "structure_after_r2SCAN": {"cell_angstrom": [10.5, 10.5, 30.0], "elements": "Si O O O O Si O Si O O O O O O O O Si O O O O Si Si O Si Si Si Si O O O O O O O O O Si O O O Si Si O O O Si O Si Si Si Si O O Si O O O O O O O Si Si O O Si Si O Si O O Hf O O O Hf O O Hf O Hf Hf Hf O O O Hf Hf Hf O O O O O O O O O O O Hf O Hf Hf O O O Hf Hf O Hf O Hf O O O O O Hf Hf O O O O O Hf O O O O Hf Hf O Hf O O O O O O O Hf Hf O Tl O O O O Tl O O O Tl Nb O O Tl O Nb Nb O Nb", "tags": "11111001100110100000000001110111011111111100100110011011011010110000000121211111112121121212121212212222112111111121222221222111221221112222122211111111111111111111", "positions_angstrom": [[1.252, 9.39, 11.63], [6.082, 6.169, 14.291], [7.672, 10.224, 12.988], [1.311, 7.788, 11.43], [4.034, 0.22, 10.498], [8.188, 0.898, 7.053], [1.486, 5.811, 5.404], [3.688, 0.401, 12.078], [0.223, 5.482, 12.276], [5.612, 6.841, 7.4], [10.018, 4.666, 8.663], [8.683, 3.63, 10.613], [5.076, 0.375, 12.867], [2.063, 1.444, 8.024], [8.682, 9.132, 10.656], [3.98, 1.221, 6.075], [5.26, 0.381, 6.646], [0.76, 6.857, 7.719], [5.217, 0.581, 8.246], [10.128, 4.132, 6.157], [8.543, 2.496, 7.379], [6.962, 6.324, 8.199], [1.515, 7.2, 6.313], [6.756, 0.891, 6.241], [4.861, 9.972, 9.354], [1.436, 6.178, 11.5], [9.703, 2.369, 10.852], [6.488, 0.716, 13.634], [9.312, 0.175, 6.078], [4.509, 4.175, 13.673], [8.397, 6.151, 11.464], [2.83, 5.563, 12.103], [3.102, 7.544, 6.527], [10.388, 9.871, 12.386], [6.449, 0.364, 15.169], [2.606, 9.746, 12.477], [6.233, 9.398, 9.97], [1.538, 2.27, 13.097], [1.369, 10.246, 10.237], [10.488, 1.846, 9.492], [6.748, 5.419, 9.541], [5.548, 3.877, 17.074], [1.259, 4.335, 6.117], [4.125, 8.691, 8.661], [1.584, 5.666, 9.969], [7.865, 5.227, 7.333], [2.407, 1.551, 6.393], [9.509, 7.242, 13.786], [9.263, 6.002, 12.87], [0.943, 5.465, 8.54], [9.067, 4.085, 7.412], [7.716, 9.158, 9.371], [4.587, 5.186, 16.768], [0.387, 9.993, 7.943], [8.861, 10.185, 11.886], [1.273, 1.205, 14.284], [1.448, 0.438, 5.697], [8.731, 1.164, 11.258], [6.411, 4.41, 11.812], [7.754, 7.709, 8.632], [0.321, 2.523, 12.035], [8.077, 10.421, 8.398], [7.617, 4.879, 10.849], [3.039, 4.824, 13.563], [0.643, 8.482, 5.76], [5.111, 9.277, 6.321], [0.287, 9.986, 6.32], [4.492, 8.036, 7.205], [2.027, 2.975, 5.66], [0.948, 0.635, 8.944], [1.867, 4.512, 7.62], [2.866, 6.067, 14.607], [8.54, 9.212, 23.044], [0.829, 5.742, 20.775], [4.66, 9.205, 24.53], [6.234, 2.474, 20.495], [10.354, 0.447, 20.491], [6.321, 7.358, 18.946], [7.462, 1.96, 17.395], [2.247, 5.759, 19.354], [6.215, 4.309, 18.508], [4.914, 7.45, 20.433], [0.706, 0.45, 24.141], [2.278, 9.133, 18.994], [7.425, 0.463, 22.761], [8.797, 5.709, 20.906], [8.799, 7.385, 18.898], [5.957, 0.458, 24.154], [7.514, 5.759, 19.337], [3.297, 5.696, 23.05], [3.52, 9.236, 20.844], [1.851, 9.198, 24.568], [6.087, 5.642, 20.75], [4.66, 5.7, 24.532], [3.499, 4.08, 19.025], [1.852, 5.695, 24.568], [6.399, 0.532, 19.145], [7.105, 5.712, 24.582], [1.855, 2.197, 24.568], [0.99, 4.117, 18.813], [4.71, 3.955, 22.566], [0.708, 7.448, 24.145], [4.706, 0.453, 22.569], [0.707, 3.948, 24.144], [2.189, 2.436, 19.101], [3.612, 2.115, 20.737], [4.663, 2.207, 24.523], [6.793, 2.311, 13.469], [5.659, 0.522, 17.048], [10.186, 7.486, 20.405], [0.847, 2.353, 20.647], [4.827, 0.353, 20.414], [4.868, 2.449, 17.211], [10.165, 4.003, 20.443], [9.953, 0.462, 22.557], [4.004, -0.033, 18.562], [9.957, 7.457, 22.561], [4.71, 7.448, 22.572], [9.91, 9.212, 24.515], [5.956, 3.958, 24.156], [8.543, 5.711, 23.05], [1.052, 7.366, 18.768], [7.428, 7.46, 22.764], [7.106, 2.209, 24.576], [7.102, 9.209, 24.573], [0.869, 9.122, 20.56], [4.914, 3.981, 20.447], [6.052, 9.159, 20.684], [2.179, 0.448, 22.753], [9.911, 5.706, 24.523], [8.877, 2.221, 20.908], [8.541, 2.212, 23.045], [3.296, 9.199, 23.051], [3.539, 7.392, 18.953], [7.482, 9.102, 19.197], [8.939, 0.504, 19.053], [9.954, 3.96, 22.56], [2.183, 7.447, 22.76], [7.427, 3.965, 22.766], [2.179, 3.948, 22.755], [1.433, 0.515, 19.172], [9.913, 2.208, 24.517], [5.958, 7.455, 24.159], [3.295, 2.2, 23.046], [6.961, 9.497, 17.346], [0.476, 7.206, 15.92], [6.574, 3.935, 15.756], [3.549, 5.736, 20.944], [2.876, 1.815, 12.229], [8.404, 4.763, 13.617], [4.313, 3.809, 10.48], [1.899, 2.039, 17.077], [1.661, 9.552, 16.899], [8.856, 9.175, 20.887], [7.587, 8.388, 15.269], [6.563, 4.201, 13.83], [4.66, 8.118, 15.966], [1.904, 3.698, 13.772], [9.319, 3.163, 16.316], [3.903, 0.42, 15.766], [7.696, 2.064, 19.245], [4.605, 6.486, 15.398], [8.692, 3.913, 18.979], [2.15, 0.601, 15.983]]}, "run_times": ["melt and quench of 2 cells with the learned potential PET-MAD, 64 runs (164 atoms): 2,164 to 11,485 s each on 4 vCPUs (AMD EPYC, Intel Xeon).", "r²SCAN relaxation, 126 runs (164 atoms): 118 to 1,470 s each on 16 vCPUs (AMD EPYC, Intel Xeon).", "HSE06 single point, 4 runs (164 atoms): 446 to 1,003 s each on 16 vCPUs (AMD EPYC, Intel Xeon)."]}